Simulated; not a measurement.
{"formula": "Mg3Ga2", "space_group": "P4/mbm", "property": "Bader charges", "method": {"name": "r²SCAN, with Bader's analysis of the density", "program": "our DFT code", "known_error": "In our tests on over 100 crystals, our DFT code's and VASP's mean charges of an element differed by 0.01 e in the median, and by about 0.3 e at most, in perchlorates, where our DFT code's match a calculation with all the electrons."}, "notes": ["Sites are numbered by element in the order of the structure's list, and are given only where an element's atoms differ by 0.05 e or more.", "A Bader charge is not an oxidation state: in a salt it's usually smaller, and in an alloy it also counts how the atoms share the space.", "Our own script averages the atoms' charges, and gives any maximum of the density on a bond between two like atoms of a non-metal or metalloid to those atoms.", "Electrons between the atoms, as in an electride, count as an atom's unless the density has a maximum there."], "values": {"mean_charges_e": {"Mg": 1.45, "Ga": -2.17}, "charges_of_unlike_sites_e": {"Mg1": 1.36, "Mg2": 1.49}, "mean_basin_volumes_Å3": {"Mg": 8.1, "Ga": 37.5}}, "structure": {"cell": {"a": 7.327, "c": 3.696}, "sites": [["Mg", "2a", 0, 0, 0], ["Mg", "4h", 0.1741, 0.6741, 0.5], ["Ga", "4g", 0.3749, 0.8749, 0]], "relaxed_in": "r²SCAN", "starting_structure": "a calculated one from the Alexandria database"}, "ground_state": {"method": "r²SCAN", "program": "our DFT code", "energy_above_hull_meV_per_atom": 37, "magnetic_order": "none"}, "run_times": {"this_property": ["Our DFT code, r²SCAN single point with Bader charges (10 atoms, 448 k-points): 17 s on 4 vCPUs (AMD EPYC)."]}}